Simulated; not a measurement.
{"formula": "GaN", "space_group": "P6_3mc", "property": "point defect", "of": {"defect": "Mo on Ga's site"}, "method": {"name": "HSE06 supercell at one k-point, with the atoms relaxed from where r²SCAN left them after a search in PBEsol, and corrected for its size, with r²SCAN's changes of energy in a larger supercell of 140 atoms", "program": "VASP 6.6.1, with our DFT code for the band gap and the permittivities, and pydefect 0.10.1 for the correction", "known_error": "Twelve levels of V to Ni in five semiconductors, none an oxide or halide, lay 0.2 eV too near the valence band on average and up to 0.75; those tests had no larger supercell, no relaxation in the hybrid and no 4d or 5d guest. This method failed a later check on impurities of many sorts, though it would have passed without the cases in Ge. It missed 11 of 52 measured levels, and we allowed at most a fifth. With each missed one put at a band edge, it was off by 17% of the gap on average, and a guess of mid-gap by 24%. That leaves out 54 more, which it hadn't settled or hadn't been run for. Of the 33 in hosts other than Ge it missed 2, and was off by 9%, against that guess's 24%."}, "notes": ["Charges from +3 to −1 were calculated, in a supercell of 72 atoms whose images lie 9.5 Å apart. There, at one mean-value k-point, away from Γ, VASP relaxed 20 defect structures with PBEsol, and then, with r²SCAN, the best at each charge that the defect held. A relaxation stops, often at its first step in the second functional, once it is predicted to gain under 4 meV more in the first or 8 meV in the second, and that gain is counted. One that runs out of steps may have up to 50 meV left. The size correction (after Kumagai and Oba) uses a static permittivity of 9.6 to 10.6 by axis.", "Where Mo has a partly filled d or f shell, its levels are less sure, since its starting structures and spins come from semilocal functionals, and a hybrid too can misplace such a shell.", "Each charge's spin was chosen at a k-point that splits degenerate levels, and in PBEsol unless another came close there, so a higher one may be the true one. Only the nearest neighbours are listed, so longer bonds may be left out.", "The remaining notes are on the crystal's structure and ground state.", "The gap in r²SCAN is typically 20 to 30% too narrow, by our tests."], "caution": "Some of these results are doubtful; see the notes after them.", "structure": {"cell": {"a": 3.183, "c": 5.183}, "sites": [["Ga", "2b", "1/3", "2/3", 0], ["N", "2b", "1/3", "2/3", 0.3768]], "relaxed_in": "r²SCAN", "starting_structure": "a calculated one from the Materials Project"}, "values": {"host_band_gap_eV": 3.2, "stable_charges": [3, 2, 1, 0], "further_charges_may_be_stable": true, "transition_levels": [{"charges": "+3/+2", "above_valence_band_eV": 0.92, "below_conduction_band_eV": 2.27}, {"charges": "+2/+1", "above_valence_band_eV": 1.31, "below_conduction_band_eV": 1.89}, {"charges": "+1/0", "above_valence_band_eV": null, "below_conduction_band_eV": null}], "capture_of_a_carrier": {"charge_before": 2, "captures": "electron", "zero_phonon_line_eV": 1.89, "relaxation_energy_eV": 0.62, "mean_phonon_energy_meV": 87, "huang_rhys_factor": 7.2, "classical_barrier_to_nonradiative_capture_eV": 0.64, "emission_peak_if_radiative_eV": 1.26, "emission_width_at_300_K_eV": 0.57}}, "ground_state": {"method": "r²SCAN", "program": "our DFT code", "energy_above_hull_meV_per_atom": 0, "magnetic_order": "none"}, "notes_on_the_results": {"notes": ["VASP then relaxed the perfect cell and six of the defect's structures in HSE06, on the same lattice. The perfect cell's atoms hardly moved. The valence-band top is the perfect cell's highest level, moved by r²SCAN's step from its k-point to the true top, and the gap of 3.2 eV is HSE06's by our DFT code.", "With r²SCAN, VASP also relaxed the states that are stable or nearly so in a larger supercell, of 140 atoms whose images lie 12.2 Å apart, and corrected them likewise. That changed their energies by −0.04 eV at +3, +0.10 eV at +2, +0.09 eV at +1 and +0.11 eV at 0. HSE06 wasn't run in that cell, and its energies at those charges are given the same changes. A still larger cell might move a level by up to as much again, either way.", "As the Fermi level rises through the gap, the defect's charge goes from +3 to +2, then +1, then 0. (+3/+2) lies 0.92 eV above the valence-band top and 2.27 eV below the conduction-band bottom. (+2/+1) lies 1.31 eV above the valence-band top and 1.89 eV below the conduction-band bottom. (+1/0) isn't settled: at a charge of 0, a further electron may well be held like the one before it, but this method can't show by how much. It isn't known whether the defect can turn negative.", "Counting from the valence-band top, the study from r²SCAN's energies, in the same gap, has (+3/+2) at 1.01 eV; (+2/+1) at 1.39 eV; (+1/0) not settled.", "At a charge of +3, it has 4 N at 1.86 Å, where Ga had 4 N at 1.95 Å. At a charge of +2, with one unpaired electron and 85% of the atoms' spin on one Mo, it has 4 N at 1.90 to 1.93 Å, where Ga had 4 N at 1.95 Å. At a charge of +1, with two unpaired electrons and 88% of the atoms' spin on one Mo, it has 4 N at 1.96 to 2.02 Å, where Ga had 4 N at 1.95 Å.", "The defect's own relaxation in HSE06 gained 0.04 eV at +3, 0.03 eV at +2, 0.02 eV at +1, 0.02 eV at 0 and 0.05 eV at −1.", "At a charge of +2 the defect can capture an electron from the conduction-band bottom, which frees 1.89 eV. The atoms then move, by 1.1 amu^½ Å in mass-weighted distance, and give 0.62 eV to phonons, so the emission peaks at 1.26 eV. Of that relaxation, 0.16 eV is the correction for the cell's size, mostly for the ions' polarisation beyond it. The motion and its forces are only those within the cell. By the forces that set off that motion, the phonons' mean energy is 87 meV, and so the Huang–Rhys factor is 7.2. That makes the band 0.55 eV wide at half its height in the cold, and 0.57 eV at 300 K. The two states' parabolas cross 0.64 eV up, which is the classical barrier to capture without light. Any error in HSE06's gap passes into these energies. Stiff modes rule the phonons' mean energy, so the Huang–Rhys factor is a lower bound. This isn't the light of a transition within Mo's own d or f shells, which wasn't calculated. In our one test, HSE06 put the emission of C in GaN 0.6 eV too low.", "These further numbers aren't settled. By HSE06's own states, at +3, +2, +1, 0 and −1, (+1/0) lies 0.20 eV inside the conduction band.", "HSE06 often makes so wide a gap too narrow, by a few tenths of an eV or, in the widest, by over 2 eV, so levels may lie further from one edge or both than is given, and one just inside the true gap may be missed.", "The functionals r²SCAN, HSE06 and DD-RSH-CAM agree that this defect can turn positive (a donor level), and that it is stable at a charge of +3, +2, +1 and 0. A level counts here however deep it is, and needn't dope the crystal. Further charges may be stable in each. Of the levels that can be compared, (+3/+2) differs most: r²SCAN, HSE06 and DD-RSH-CAM put it 32%, 29% and 34% of the way up their gaps, and differ by 5% of the gap. Levels that aren't settled in r²SCAN, HSE06 or DD-RSH-CAM are left out of this comparison, and the functionals may differ more on those. These results aren't independent: each hybrid starts from r²SCAN's structures and spins and tries no other charge, and r²SCAN takes HSE06's band edges.", "Across a series of dopants on Ga's site in this crystal, r²SCAN, HSE06 and DD-RSH-CAM mostly agree on the trend of the levels that all three give as values. Among 13 dopants, 24 pairs of those levels have the same charges and lie at least 5% of the gap apart in some functional, and all three put 23 of these pairs in the same order. That leaves out any level that one of them doesn't settle, on which they may agree less. On whether a dopant can turn positive, negative, both or neither anywhere in the gap, they agree for 11 of the 13 whose stable charges all three give."]}, "run_times": {"this_property": ["Our DFT code, r²SCAN single point (4 atoms, 245 k-points): 5 s on 4 vCPUs (AMD EPYC).", "Our DFT code, HSE06 single point (4 atoms, 245 k-points): 9 s on 16 vCPUs (AMD EPYC).", "Our DFT code, r²SCAN single point with band energies (4 atoms, 486 k-points, bands at 4 k-points): 3 s on 4 vCPUs (AMD EPYC).", "Our DFT code, r²SCAN DFPT Γ-point phonons, permittivity and Born charges with their ground state (4 atoms, 486 k-points, further k-points of its own for the field's response): 17 s on 4 vCPUs (AMD EPYC).", "pydefect, finite-size charge corrections, 32 runs: 2 to 3 s each on 4 vCPUs, summing to 70 s.", "Its runs, timed or not, include those on the perfect crystal, and the semilocal search for the defect's structures."]}}